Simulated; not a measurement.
{"formula": "Sc3Ni7B2", "space_group": "R-3m", "property": "Bader charges", "method": {"name": "r²SCAN, with Bader's analysis of the density", "program": "our DFT code", "known_error": "In our tests on over 100 crystals, our DFT code's and VASP's mean charges of an element differed by 0.01 e in the median, and by about 0.3 e at most, in perchlorates, where our DFT code's match a calculation with all the electrons."}, "notes": ["Sites are numbered by element in the order of the structure's list, and are given only where an element's atoms differ by 0.05 e or more.", "A Bader charge is not an oxidation state: in a salt it's usually smaller, and in an alloy it also counts how the atoms share the space.", "Our own script averages the atoms' charges, and gives any maximum of the density on a bond between two like atoms of a non-metal or metalloid to those atoms.", "Electrons between the atoms, as in an electride, count as an atom's unless the density has a maximum there."], "caution": "The crystal's structure or ground state is in some doubt; see the notes after the results.", "values": {"mean_charges_e": {"Sc": 1.55, "Ni": -0.58, "B": -0.31}, "charges_of_unlike_sites_e": {"Sc1": 1.61, "Sc2": 1.52, "Ni1": -0.74, "Ni2": -0.55}, "mean_basin_volumes_Å3": {"Sc": 10.7, "Ni": 13.6, "B": 7.8}}, "structure": {"cell": {"a": 4.894, "c": 20.687}, "sites": [["Sc", "3a", 0, 0, 0], ["Sc", "6c", 0, 0, 0.1437], ["Ni", "3b", 0, 0, 0.5], ["Ni", "18h", 0.1661, 0.8339, 0.4025], ["B", "6c", 0, 0, 0.3328]], "relaxed_in": "r²SCAN", "starting_structure": "a calculated one from the Alexandria database"}, "ground_state": {"method": "r²SCAN", "program": "our DFT code", "energy_above_hull_meV_per_atom": 7, "magnetic_order": "none"}, "notes_on_the_results": {"notes": ["The remaining notes are on the crystal's structure and ground state.", "The crystal lies 7 meV per atom above another structure of this formula, one built by analogy with a form of Lu₃Ni₇B₂, in space group P6_3/mmc."]}, "run_times": {"this_property": ["Our DFT code, r²SCAN single point with Bader charges (12 atoms, 700 k-points): 50 s on 4 vCPUs (AMD EPYC)."]}}